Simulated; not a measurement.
{"formula": "La5Ag2Bi", "space_group": "I4/mcm", "property": "electric field gradients and quadrupole couplings", "method": {"name": "r²SCAN", "program": "dft", "known_error": "In our tests on 74 crystals, none a known magnet or with a U, 83 quadrupole couplings lay typically 10% from the measured ones, but small ones can be far off, and in four salts with nearly degenerate d orbitals Fe's Mössbauer splittings were mostly 1.6 to 3 times too large."}, "notes": ["The gradients are for atoms at rest. Vzz is the tensor's principal value of largest size. A coupling is the size of eQVzz/h, for the isotope's tabulated quadrupole moment Q (Stone, IAEA, INDC(NDS)-0833, 2021, and for Bi arXiv:2503.19488). A site's number counts its element's sites in the structure's order. The gradients are calculated with harder PAW data than usual, which can change the gradients at elements other than Bi by about a tenth.", "Spin–orbit coupling is left out, which can move the gradients at and beside Bi. In our tests it moved some heavy elements' by next to nothing, and Bi's in Bi₂Se₃ by over half.", "The gradients are those of the magnetic state, whose order, uneven filling of the orbitals or slight distortion can give a site a gradient or an asymmetry that the structure's symmetry forbids. Where it makes a site's atoms differ, the largest is given. An NQR line leaves out the hyperfine field of that order, which would split it."], "caution": "Some of these results are doubtful; see the notes after them.", "structure": {"cell": {"a": 8.647, "c": 13.66}, "sites": [["La", "4c", 0, 0, 0], ["La", "16l", 0.1533, 0.6533, 0.1461], ["Ag", "8h", 0.3647, 0.8647, 0], ["Bi", "4a", 0, 0, 0.25]], "relaxed_in": "r²SCAN", "starting_structure": "a calculated one from the Alexandria database"}, "values": {"sites": {"La1": {"Vzz_1e21_V_per_m2": -1.89, "asymmetry": 0.0, "isotope": "139La", "quadrupole_coupling_size_MHz": 9.42, "highest_NQR_line_MHz": 2.02}, "La2": {"Vzz_1e21_V_per_m2": 4.98, "asymmetry": 0.18, "isotope": "139La", "quadrupole_coupling_size_MHz": 24.8, "highest_NQR_line_MHz": 5.3}, "Ag": {"Vzz_1e21_V_per_m2": -3.62, "asymmetry": 0.74}, "Bi": {"Vzz_1e21_V_per_m2": -20.2, "asymmetry": 0.0, "Vzz_axis": "along c (towards a neighbouring La)", "isotope": "209Bi", "quadrupole_coupling_size_MHz": 206, "highest_NQR_line_MHz": 34.3}}}, "ground_state": {"method": "r²SCAN", "program": "dft", "energy_above_hull_meV_per_atom": 38, "magnetic_order": "ferromagnetic"}, "notes_on_the_results": {"notes": ["By Löwdin's projections, Bi's p orbital along the axis of Vzz holds 1.30 electrons, and the two across it 1.24 each on average. These counts move charge from anions to cations, so they compare only between sites with like neighbours, and to about 0.03 electron. So small an imbalance says little about the gradient.", "At La1, La2 and Ag, a coarser mesh of k-points may change the gradient by up to a quarter, or by 0.04 × 10²¹ V/m² where it is small.", "The remaining notes are on the crystal's structure and ground state.", "DFT often gives a metal weak moments that the real one lacks, so this one's may not be real."]}, "run_times": {"this_property": ["r²SCAN single point with electric field gradients, 2 runs (16 atoms, spin-polarised, 800 eV cutoff): 84 s (200 k-points) and 2.5 min (432 k-points) on 16 vCPUs (AMD EPYC).", "r²SCAN single point (16 atoms, 200 k-points, spin-polarised): 94 s on 16 vCPUs (Intel Xeon).", "Together these used 87 vCPU-minutes."]}}